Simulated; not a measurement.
{"material": "amorphous BeO on monolayer MoTe₂", "family": "amorphous insulators on monolayer channels", "design": {"channel": "MoTe2", "host": "Be", "guest": null, "share": 0.2, "nitrogen": 0}, "what": "one periodic stack of amorphous BeO and monolayer MoTe₂, with two interfaces", "formula": "Be104Mo12H8O108Te24", "method": "A stack is periodic, with one perfect trigonal prismatic sheet of 12 formula units between the two faces of a film of the insulator. The film was melted and quenched alone by the learned potential PET-MAD, with every mass set to 25 u, and four hydrogens on each face, which extra anions balance (two H₂O in an oxide). Restraints kept it within 21 Å, the anions apart, and each hydrogen on an anion near its face. That potential, with D3's dispersion, laid the sheet on the film and set the stack's height. Then r²SCAN+rVV10 relaxed its atoms for up to about eight steps at Γ, and r²SCAN at one other k-point lined up the sheet and the film's middle by the potentials at their atoms. The insulator's edges are medians over 6 cells of the glass alone, which PET-MAD quenched and r²SCAN relaxed. They are from PBE0 with 1/ε∞ of exact exchange, in one snapshot of PET-MAD's zero-point and 300 K vibrations. The sheet is cut from the 2H crystal, as r²SCAN+rVV10 relaxes that. Its edges are the free sheet's in HSE06, each moved as spin–orbit coupling moves r²SCAN's. The code is our DFT code, but for the crystal, the spin–orbit shifts and the glass's ε∞, which are VASP's.", "check_against_measurements": {"summary": "This method failed its check, against 20 barriers for holes by photoemission on MoS₂ and WS₂ of one or more layers. A change of insulator was 1.31 eV off (root mean square), where 0.5 was allowed and predicting no change gives 1.28. The values were 1.0 eV off, and the worst, one each of TiO₂ and ZnO, 2.5 eV. Three changes of channel on silica were 0.95 eV off, against 0.57. Six conduction edges by internal photoemission were from 0.4 eV too low to 1.4 eV too high. These figures are from before hydrogen was tethered to the anions in the melt. The channel's gap, which the barrier for electrons subtracts, is unchecked, as are the density, the permittivity and the bonds.", "properties": {}}, "caveats": ["The barriers rest on the dipoles of the film's faces, which the potential and the assumed amount of hydrogen set, and the standard errors leave that out. The potential feels no long-range field, and nothing keeps a film unpolarised. So a stack's barriers are for the film's middle, between faces whose own can differ by 2 eV. An insulator that is grown on a sheet may meet it quite differently, and its screening of the sheet's gap isn't included.", "A stack has a gap if r²SCAN gives it over 0.3 eV at its one k-point. The others are averaged in, and the mean is unsound if they are the majority.", "By our own rule, a cell is partly crystallised if its cations' strongest Bragg peak is over half a perfect crystal's. Glassy ones have 0.15 to 0.4 of it, and some lie between.", "The hybrid's gaps of these glasses can miss those of real films by about 2 eV either way. Silica's is 9.9 eV against a measured 8.9 (Afanas'ev and Stesmans, 2000).", "The quick quench leaves defects in some films, such as molecules of water, or silicon with under four anions."], "this_stack": {"electron_barrier_ev": 3.475, "hole_barrier_ev": 3.487, "r2scan_gap_at_one_k_point_ev": 1.508}, "mean_of_all_stacks": {"electron_barrier_ev": 3.506, "hole_barrier_ev": 3.456, "percent_with_a_gap": 100.0}, "partly_crystallised": false, "strongest_bragg_peak_of_the_cations": 0.147, "closest_pair_across_without_hydrogen": {"atoms": "Te–O", "angstrom": 3.11}, "hydrogens_on_no_anion": 0, "oxygens_with_two_or_more_hydrogens": 0, "quench_ps": 15.6, "structure_from_learned_potential": {"lattice_angstrom": [[12.271, 0.0, 0.0], [-6.135, 10.627, 0.0], [0.0, 0.0, 24.631]], "sites_fractional": [["Mo", 0.1553, 0.6439, 0.077], ["Te", 0.8218, 0.3086, 0.0047], ["Te", 0.8235, 0.3116, 0.147], ["Mo", 0.323, 0.9774, 0.0774], ["Te", 0.9881, 0.6435, 0.0035], ["Te", 0.9882, 0.6427, 0.1492], ["Mo", 0.1519, 0.1419, 0.0781], ["Te", 0.8196, 0.809, 0.0043], ["Te", 0.8219, 0.8123, 0.1498], ["Mo", 0.3224, 0.4781, 0.0792], ["Te", 0.9885, 0.1429, 0.003], ["Te", 0.9839, 0.1437, 0.149], ["Mo", 0.4883, 0.8101, 0.0778], ["Te", 0.1562, 0.4762, 0.0052], ["Te", 0.1537, 0.4766, 0.1504], ["Mo", 0.4897, 0.3101, 0.0792], ["Te", 0.1554, 0.9774, 0.0046], ["Te", 0.1541, 0.9746, 0.1499], ["Mo", 0.6539, 0.6437, 0.0783], ["Te", 0.3209, 0.3086, 0.0083], ["Te", 0.3203, 0.3088, 0.1517], ["Mo", 0.8202, 0.9775, 0.0761], ["Te", 0.4872, 0.6425, 0.0049], ["Te", 0.4891, 0.645, 0.1521], ["Mo", 0.6536, 0.142, 0.0768], ["Te", 0.3229, 0.8106, 0.0038], ["Te", 0.3213, 0.8097, 0.1507], ["Mo", 0.8211, 0.478, 0.0762], ["Te", 0.4885, 0.1449, 0.0044], ["Te", 0.4893, 0.1428, 0.1513], ["Mo", 0.9873, 0.8096, 0.0767], ["Te", 0.652, 0.4768, 0.0051], ["Te", 0.6574, 0.4785, 0.1512], ["Mo", 0.9898, 0.3101, 0.0763], ["Te", 0.653, 0.9759, 0.0033], ["Te", 0.6549, 0.9772, 0.1506], ["O", 0.1516, 0.1374, 0.36], ["Be", 0.5153, 0.8158, 0.6135], ["O", 0.3181, 0.1771, 0.8356], ["O", 0.8015, 0.6002, 0.7503], ["O", 0.3504, 0.2924, 0.5449], ["O", 0.8589, 0.3119, 0.4679], ["Be", 0.9678, 0.289, 0.4848], ["Be", 0.7009, 0.9746, 0.3905], ["O", 0.136, 0.2993, 0.8457], ["Be", 0.788, 0.4685, 0.7485], ["O", 0.4923, 0.6684, 0.4145], ["Be", 0.8909, 0.3386, 0.7884], ["Be", 0.8965, 0.4509, 0.451], ["Be", 0.4882, 0.5456, 0.7778], ["O", 0.3993, 0.6868, 0.6268], ["O", 0.9837, 0.8946, 0.6021], ["O", 0.5784, 0.2977, 0.5115], ["O", 0.5334, 0.0473, 0.503], ["Be", 0.3914, 0.6455, 0.6832], ["O", 0.8094, 0.0467, 0.7144], ["Be", 0.6711, 0.7342, 0.6431], ["Be", 0.532, 0.6034, 0.5253], ["Be", 0.0976, 0.2004, 0.31], ["O", 0.7685, 0.4437, 0.4304], ["Be", 0.3322, 0.3225, 0.7278], ["Be", 0.694, 0.1159, 0.8293], ["O", 0.524, 0.0522, 0.3023], ["O", 0.292, 0.878, 0.5188], ["Be", 0.07, 0.5688, 0.2909], ["Be", 0.6945, 0.1854, 0.6419], ["O", 0.349, 0.1026, 0.4727], ["Be", 0.9036, 0.796, 0.3174], ["O", 0.7375, 0.8868, 0.4223], ["Be", 0.152, 0.6582, 0.424], ["O", 0.0257, 0.4279, 0.592], ["Be", 0.3348, 0.8431, 0.3788], ["Be", 0.7528, 0.5021, 0.3757], ["O", 0.2561, 0.6282, 0.4426], ["Be", 0.6463, 0.3298, 0.4515], ["O", 0.6277, 0.6501, 0.7888], ["Be", 0.1391, 0.2539, 0.6316], ["Be", 0.5652, 0.0599, 0.4337], ["Be", 0.3264, 0.6608, 0.3105], ["Be", 0.9724, 0.8504, 0.66], ["Be", 0.0822, 0.1451, 0.4165], ["Be", 0.1962, 0.7558, 0.548], ["O", 0.423, 0.7842, 0.8245], ["O", 0.7119, 0.006, 0.5474], ["O", 0.1587, 0.137, 0.6237], ["Be", 0.4966, 0.1567, 0.4875], ["O", 0.7963, 0.4548, 0.3187], ["Be", 0.0665, 0.984, 0.3711], ["O", 0.4732, 0.8215, 0.5481], ["O", 0.6127, 0.483, 0.3641], ["Be", 0.4061, 0.0846, 0.4099], ["O", 0.4311, 0.9667, 0.4072], ["O", 0.4511, 0.5767, 0.7129], ["Be", 0.6269, 0.2041, 0.7465], ["Be", 0.9965, 0.0154, 0.6302], ["O", 0.2012, 0.5855, 0.2823], ["Be", 0.3893, 0.0025, 0.7676], ["Be", 0.1604, 0.3346, 0.4501], ["Be", 0.5119, 0.3711, 0.3347], ["O", 0.9283, 0.1164, 0.8425], ["O", 0.8325, 0.2223, 0.6456], ["Be", 0.6172, 0.7621, 0.4433], ["Be", 0.0587, 0.0356, 0.4897], ["Be", 0.4154, 0.7941, 0.7578], ["O", 0.6002, 0.3692, 0.6127], ["Be", 0.7928, 0.3101, 0.8821], ["Be", 0.9144, 0.296, 0.5967], ["O", 0.7571, 0.5801, 0.8549], ["Be", 0.618, 0.8413, 0.5383], ["O", 0.3727, 0.3402, 0.3475], ["O", 0.8667, 0.2885, 0.3656], ["O", 0.831, 0.8982, 0.786], ["Be", 0.8153, 0.9959, 0.824], ["Be", 0.2962, 0.428, 0.3379], ["O", 0.3646, 0.1591, 0.63], ["Be", 0.6195, 0.2893, 0.5706], ["O", 0.424, 0.3714, 0.6733], ["Be", 0.9785, 0.9245, 0.7881], ["O", 0.3895, 0.5509, 0.5392], ["O", 0.9448, 0.2278, 0.5463], ["O", 0.6184, 0.5921, 0.6386], ["O", 0.171, 0.3489, 0.3057], ["Be", 0.2932, 0.1903, 0.3524], ["O", 0.5083, 0.125, 0.7896], ["Be", 0.0876, 0.3009, 0.7249], ["O", 0.7516, 0.1996, 0.7754], ["Be", 0.474, 0.2944, 0.644], ["O", 0.7377, 0.2547, 0.2742], ["O", 0.5435, 0.2848, 0.2999], ["Be", 0.6122, 0.4979, 0.5949], ["O", 0.6987, 0.0831, 0.4195], ["Be", 0.8538, 0.9407, 0.72], ["Be", 0.8935, 0.1386, 0.6603], ["Be", 0.3111, 0.5183, 0.7475], ["O", 0.0468, 0.8692, 0.3412], ["Be", 0.8842, 0.6081, 0.3079], ["Be", 0.1236, 0.5616, 0.6037], ["O", 0.9772, 0.2812, 0.764], ["O", 0.9906, 0.4235, 0.2808], ["O", 0.3054, 0.6541, 0.7283], ["O", 0.373, 0.3994, 0.8799], ["Be", 0.6773, 0.7773, 0.7589], ["Be", 0.2559, 0.137, 0.6709], ["Be", 0.3132, 0.2242, 0.4819], ["O", 0.0007, 0.813, 0.779], ["O", 0.9999, 0.9922, 0.4234], ["Be", 0.5255, 0.9967, 0.6899], ["Be", 0.0932, 0.7738, 0.3492], ["Be", 0.1504, 0.5469, 0.488], ["O", 0.6307, 0.7003, 0.3276], ["Be", 0.2275, 0.0874, 0.7841], ["O", 0.1911, 0.7777, 0.3902], ["Be", 0.8641, 0.5549, 0.8719], ["O", 0.1293, 0.6382, 0.6551], ["O", 0.9231, 0.0129, 0.5073], ["O", 0.5612, 0.1935, 0.4259], ["O", 0.2669, 0.1728, 0.7297], ["O", 0.5775, 0.5087, 0.5363], ["O", 0.2116, 0.6335, 0.5512], ["O", 0.6561, 0.3502, 0.7479], ["O", 0.1175, 0.402, 0.4946], ["O", 0.6176, 0.7379, 0.5028], ["O", 0.6838, 0.9853, 0.8361], ["O", 0.1973, 0.3583, 0.5895], ["Be", 0.0593, 0.7085, 0.6374], ["O", 0.916, 0.3353, 0.8537], ["Be", 0.7346, 0.6225, 0.7991], ["Be", 0.1854, 0.6661, 0.7125], ["O", 0.1743, 0.1947, 0.4684], ["O", 0.1245, 0.962, 0.5146], ["Be", 0.1229, 0.4359, 0.285], ["Be", 0.0144, 0.5883, 0.7894], ["O", 0.3789, 0.5719, 0.3248], ["O", 0.9744, 0.958, 0.6933], ["O", 0.0273, 0.652, 0.3151], ["O", 0.3903, 0.8011, 0.3302], ["Be", 0.2515, 0.9738, 0.4998], ["O", 0.2572, 0.5519, 0.8796], ["O", 0.3655, 0.5394, 0.8069], ["Be", 0.9325, 0.0272, 0.2942], ["O", 0.7234, 0.8158, 0.6957], ["Be", 0.7292, 0.9591, 0.6061], ["Be", 0.8645, 0.3556, 0.3128], ["O", 0.6608, 0.1933, 0.5816], ["O", 0.0672, 0.0896, 0.2651], ["O", 0.7818, 0.4249, 0.8991], ["O", 0.251, 0.9657, 0.7766], ["Be", 0.0892, 0.3623, 0.5576], ["O", 0.422, 0.9157, 0.7315], ["Be", 0.3838, 0.3884, 0.4097], ["O", 0.0357, 0.5606, 0.4576], ["Be", 0.6842, 0.3415, 0.2917], ["O", 0.1245, 0.6996, 0.7606], ["O", 0.5982, 0.1405, 0.6885], ["Be", 0.3589, 0.6585, 0.5634], ["Be", 0.8446, 0.1683, 0.7465], ["Be", 0.4981, 0.3753, 0.5113], ["Be", 0.9518, 0.231, 0.3673], ["Be", 0.6492, 0.09, 0.5423], ["Be", 0.9286, 0.7124, 0.7351], ["Be", 0.666, 0.915, 0.704], ["O", 0.9512, 0.1425, 0.3246], ["Be", 0.3565, 0.645, 0.839], ["Be", 0.4712, 0.1432, 0.3171], ["O", 0.2314, 0.3788, 0.7307], ["Be", 0.4292, 0.908, 0.5202], ["Be", 0.5019, 0.5132, 0.6742], ["O", 0.0233, 0.2379, 0.4219], ["Be", 0.6753, 0.4408, 0.8736], ["O", 0.359, 0.1129, 0.3552], ["Be", 0.6855, 0.6213, 0.3469], ["O", 0.5802, 0.8372, 0.7545], ["O", 0.037, 0.2283, 0.6721], ["O", 0.9793, 0.7358, 0.6767], ["O", 0.8492, 0.8909, 0.3082], ["Be", 0.5658, 0.8715, 0.8141], ["O", 0.908, 0.4643, 0.7645], ["O", 0.0893, 0.7614, 0.5783], ["Be", 0.7925, 0.2278, 0.4174], ["O", 0.4499, 0.3922, 0.7781], ["Be", 0.347, 0.5837, 0.4269], ["Be", 0.1365, 0.8337, 0.7739], ["Be", 0.5195, 0.9244, 0.3233], ["Be", 0.5028, 0.6531, 0.3535], ["O", 0.8796, 0.7046, 0.263], ["Be", 0.4102, 0.3237, 0.8388], ["Be", 0.559, 0.2023, 0.842], ["O", 0.6631, 0.1891, 0.872], ["Be", 0.8773, 0.0768, 0.5485], ["Be", 0.8682, 0.9514, 0.4518], ["O", 0.5923, 0.9369, 0.6543], ["Be", 0.0688, 0.1519, 0.8331], ["O", 0.9999, 0.591, 0.8542], ["O", 0.0885, 0.0505, 0.8072], ["O", 0.8779, 0.0383, 0.614], ["Be", 0.9933, 0.2673, 0.8367], ["Be", 0.7106, 0.8435, 0.323], ["O", 0.8244, 0.6599, 0.3556], ["Be", 0.0593, 0.8676, 0.5622], ["O", 0.6462, 0.926, 0.3329], ["Be", 0.318, 0.4086, 0.5568], ["Be", 0.2869, 0.1883, 0.5893], ["O", 0.6482, 0.8115, 0.5995], ["O", 0.4318, 0.343, 0.4536], ["Be", 0.5544, 0.3553, 0.7801], ["O", 0.556, 0.3323, 0.8467], ["O", 0.2845, 0.4324, 0.4136], ["Be", 0.2648, 0.4261, 0.8531], ["H", 0.7667, 0.2539, 0.238], ["H", 0.0885, 0.0929, 0.2278], ["H", 0.9508, 0.7397, 0.2391], ["H", 0.6098, 0.1101, 0.2891], ["H", 0.205, 0.5609, 0.9057], ["H", 0.9973, 0.5118, 0.8642], ["H", 0.3431, 0.3548, 0.9137], ["H", 0.2733, 0.1362, 0.868]]}, "structure_after_r2scan": {"lattice_angstrom": [[12.271, 0.0, 0.0], [-6.135, 10.627, 0.0], [0.0, 0.0, 24.631]], "sites_fractional": [["Mo", 0.0925, 0.5733, 0.0748], ["Te", 0.7722, 0.253, 0.0068], ["Te", 0.7715, 0.2517, 0.1381], ["Mo", 0.2715, 0.9351, 0.0744], ["Te", 0.9402, 0.5903, 0.0003], ["Te", 0.9384, 0.5845, 0.1502], ["Mo", 0.0886, 0.0717, 0.0751], ["Te", 0.7716, 0.7537, 0.0074], ["Te", 0.7701, 0.7561, 0.1419], ["Mo", 0.273, 0.4353, 0.0744], ["Te", 0.9382, 0.0861, 0.9973], ["Te", 0.9343, 0.0861, 0.1495], ["Mo", 0.4526, 0.7542, 0.0745], ["Te", 0.1057, 0.4204, 0.9986], ["Te", 0.1058, 0.4188, 0.15], ["Mo", 0.453, 0.2532, 0.0746], ["Te", 0.1032, 0.9195, 0.9991], ["Te", 0.106, 0.9216, 0.1509], ["Mo", 0.591, 0.5738, 0.0751], ["Te", 0.2705, 0.2518, 0.009], ["Te", 0.272, 0.2537, 0.1421], ["Mo", 0.7697, 0.9352, 0.0731], ["Te", 0.4403, 0.5887, 0.9987], ["Te", 0.4381, 0.5875, 0.1509], ["Mo", 0.5883, 0.0707, 0.0731], ["Te", 0.272, 0.7541, 0.0073], ["Te", 0.2722, 0.7547, 0.1421], ["Mo", 0.7716, 0.4346, 0.0739], ["Te", 0.4367, 0.087, 0.9976], ["Te", 0.4387, 0.0868, 0.1503], ["Mo", 0.9519, 0.7547, 0.0759], ["Te", 0.6043, 0.4215, 0.9992], ["Te", 0.606, 0.4206, 0.1506], ["Mo", 0.9538, 0.2529, 0.0734], ["Te", 0.6029, 0.919, 0.9969], ["Te", 0.6047, 0.9211, 0.1501], ["O", 0.1638, 0.1479, 0.3548], ["Be", 0.5226, 0.8246, 0.6149], ["O", 0.3217, 0.1821, 0.8375], ["O", 0.8032, 0.6089, 0.7514], ["O", 0.3613, 0.3007, 0.5452], ["O", 0.8609, 0.3261, 0.4707], ["Be", 0.9617, 0.3154, 0.5005], ["Be", 0.713, 0.9874, 0.3917], ["O", 0.1394, 0.3074, 0.8434], ["Be", 0.7895, 0.4769, 0.7483], ["O", 0.5007, 0.6873, 0.4152], ["Be", 0.8927, 0.3457, 0.7868], ["Be", 0.903, 0.4677, 0.4518], ["Be", 0.492, 0.5514, 0.7801], ["O", 0.4067, 0.6942, 0.6279], ["O", 0.9906, 0.9005, 0.6013], ["O", 0.5895, 0.3057, 0.5131], ["O", 0.5451, 0.0564, 0.5049], ["Be", 0.3987, 0.6535, 0.6848], ["O", 0.815, 0.0511, 0.714], ["Be", 0.676, 0.739, 0.6441], ["Be", 0.5425, 0.6114, 0.5258], ["Be", 0.1107, 0.2112, 0.3051], ["O", 0.7763, 0.458, 0.431], ["Be", 0.3369, 0.3281, 0.7285], ["Be", 0.7003, 0.1251, 0.8257], ["O", 0.5375, 0.0662, 0.3042], ["O", 0.3015, 0.8849, 0.5195], ["Be", 0.0846, 0.5798, 0.2909], ["Be", 0.6993, 0.1905, 0.6447], ["O", 0.3616, 0.1089, 0.4742], ["Be", 0.9159, 0.8095, 0.315], ["O", 0.7484, 0.8999, 0.4237], ["Be", 0.1616, 0.6745, 0.4257], ["O", 0.0398, 0.4399, 0.6004], ["Be", 0.3475, 0.8539, 0.3788], ["Be", 0.7648, 0.5168, 0.3757], ["O", 0.2631, 0.6421, 0.4463], ["Be", 0.6563, 0.3403, 0.4523], ["O", 0.6308, 0.6569, 0.7914], ["Be", 0.1501, 0.2616, 0.6311], ["Be", 0.5784, 0.0719, 0.4341], ["Be", 0.3404, 0.6718, 0.3088], ["Be", 0.9766, 0.8568, 0.6596], ["Be", 0.1024, 0.1621, 0.4143], ["Be", 0.2057, 0.7658, 0.55], ["O", 0.429, 0.7907, 0.8253], ["O", 0.7228, 0.0128, 0.5469], ["O", 0.1683, 0.1445, 0.6235], ["Be", 0.5086, 0.1649, 0.4892], ["O", 0.8094, 0.4689, 0.3197], ["Be", 0.075, 0.996, 0.3679], ["O", 0.4815, 0.8284, 0.5483], ["O", 0.6264, 0.5003, 0.3646], ["Be", 0.4175, 0.0942, 0.4113], ["O", 0.4445, 0.9766, 0.4079], ["O", 0.4565, 0.5822, 0.7139], ["Be", 0.6271, 0.2127, 0.7456], ["Be", 0.0078, 0.0225, 0.6295], ["O", 0.2157, 0.5968, 0.2802], ["Be", 0.3916, 0.0091, 0.7685], ["Be", 0.1604, 0.3686, 0.4461], ["Be", 0.525, 0.3857, 0.3377], ["O", 0.9334, 0.1249, 0.8413], ["O", 0.8383, 0.2291, 0.6584], ["Be", 0.6283, 0.7751, 0.4439], ["Be", 0.0755, 0.0475, 0.4875], ["Be", 0.4205, 0.8005, 0.7591], ["O", 0.6101, 0.3763, 0.6139], ["Be", 0.7946, 0.3131, 0.8816], ["Be", 0.9325, 0.3074, 0.6113], ["O", 0.76, 0.5841, 0.8567], ["Be", 0.624, 0.8465, 0.5385], ["O", 0.3837, 0.3562, 0.3489], ["O", 0.8799, 0.302, 0.3674], ["O", 0.8374, 0.905, 0.7865], ["Be", 0.8209, 0.0064, 0.8216], ["Be", 0.3217, 0.4384, 0.3226], ["O", 0.3741, 0.1661, 0.6308], ["Be", 0.6335, 0.2985, 0.5719], ["O", 0.4311, 0.3765, 0.6744], ["Be", 0.9824, 0.9297, 0.7918], ["O", 0.3995, 0.5604, 0.5393], ["O", 0.9474, 0.2415, 0.5546], ["O", 0.623, 0.5972, 0.6391], ["O", 0.1916, 0.3604, 0.2968], ["Be", 0.3061, 0.2038, 0.353], ["O", 0.5092, 0.1342, 0.7884], ["Be", 0.0918, 0.3102, 0.7235], ["O", 0.7533, 0.2095, 0.7714], ["Be", 0.4843, 0.3009, 0.646], ["O", 0.7522, 0.2705, 0.2746], ["O", 0.5567, 0.2989, 0.3033], ["Be", 0.6207, 0.5043, 0.5958], ["O", 0.7127, 0.0963, 0.4212], ["Be", 0.8596, 0.9457, 0.7211], ["Be", 0.9014, 0.1352, 0.6619], ["Be", 0.3156, 0.5234, 0.7483], ["O", 0.0621, 0.8845, 0.3366], ["Be", 0.8975, 0.621, 0.3073], ["Be", 0.1362, 0.5765, 0.6079], ["O", 0.9791, 0.2919, 0.7597], ["O", 0.0053, 0.4341, 0.283], ["O", 0.3118, 0.6608, 0.7299], ["O", 0.3721, 0.4015, 0.8824], ["Be", 0.6792, 0.7813, 0.7595], ["Be", 0.2646, 0.1429, 0.6716], ["Be", 0.3243, 0.228, 0.4809], ["O", 0.004, 0.8184, 0.7809], ["O", 0.0074, 0.0047, 0.419], ["Be", 0.5252, 0.001, 0.6905], ["Be", 0.1068, 0.7877, 0.3469], ["Be", 0.1556, 0.5633, 0.4911], ["O", 0.6445, 0.7168, 0.3304], ["Be", 0.2316, 0.0935, 0.7853], ["O", 0.2029, 0.7914, 0.3895], ["Be", 0.8664, 0.5582, 0.8745], ["O", 0.1416, 0.6549, 0.6577], ["O", 0.9401, 0.0328, 0.5056], ["O", 0.5731, 0.2034, 0.4272], ["O", 0.2718, 0.1784, 0.7303], ["O", 0.587, 0.5159, 0.5368], ["O", 0.2187, 0.6422, 0.5536], ["O", 0.657, 0.359, 0.7468], ["O", 0.111, 0.4138, 0.4976], ["O", 0.6281, 0.7458, 0.5031], ["O", 0.6896, 0.9949, 0.8336], ["O", 0.2079, 0.3658, 0.5886], ["Be", 0.0678, 0.7204, 0.6394], ["O", 0.9176, 0.34, 0.8517], ["Be", 0.7382, 0.6294, 0.8016], ["Be", 0.1935, 0.6766, 0.7157], ["O", 0.1862, 0.1863, 0.4668], ["O", 0.131, 0.9639, 0.5131], ["Be", 0.1379, 0.4473, 0.2813], ["Be", 0.0169, 0.5943, 0.7911], ["O", 0.3953, 0.5829, 0.3227], ["O", 0.9797, 0.9654, 0.6922], ["O", 0.0413, 0.6646, 0.3137], ["O", 0.4035, 0.8113, 0.3304], ["Be", 0.2602, 0.9796, 0.4998], ["O", 0.2607, 0.5588, 0.8811], ["O", 0.3685, 0.5451, 0.8081], ["Be", 0.9421, 0.0425, 0.2903], ["O", 0.7278, 0.8201, 0.6966], ["Be", 0.7448, 0.9629, 0.6029], ["Be", 0.8779, 0.3676, 0.3136], ["O", 0.6796, 0.2046, 0.5834], ["O", 0.0725, 0.1008, 0.2574], ["O", 0.7837, 0.4264, 0.9001], ["O", 0.2536, 0.9714, 0.7779], ["Be", 0.1005, 0.3772, 0.5622], ["O", 0.4234, 0.9209, 0.7329], ["Be", 0.387, 0.4006, 0.4135], ["O", 0.0424, 0.5772, 0.4591], ["Be", 0.6971, 0.3553, 0.2928], ["O", 0.1301, 0.7064, 0.7635], ["O", 0.5962, 0.1452, 0.6878], ["Be", 0.3687, 0.6666, 0.5644], ["Be", 0.8437, 0.1904, 0.7322], ["Be", 0.5071, 0.3819, 0.5117], ["Be", 0.9683, 0.2471, 0.3637], ["Be", 0.6617, 0.0986, 0.5436], ["Be", 0.9305, 0.7202, 0.7362], ["Be", 0.6705, 0.9215, 0.704], ["O", 0.9645, 0.162, 0.3182], ["Be", 0.3598, 0.6516, 0.8402], ["Be", 0.485, 0.1569, 0.3192], ["O", 0.2358, 0.3853, 0.7295], ["Be", 0.4392, 0.9164, 0.5205], ["Be", 0.5075, 0.5184, 0.6755], ["O", 0.0542, 0.2606, 0.4128], ["Be", 0.6775, 0.4442, 0.8755], ["O", 0.3719, 0.1264, 0.3571], ["Be", 0.7009, 0.6385, 0.348], ["O", 0.5837, 0.8422, 0.7545], ["O", 0.0437, 0.2378, 0.6691], ["O", 0.9833, 0.743, 0.6778], ["O", 0.8627, 0.9065, 0.3071], ["Be", 0.5714, 0.8787, 0.8143], ["O", 0.9099, 0.4732, 0.7643], ["O", 0.0976, 0.7695, 0.5797], ["Be", 0.8066, 0.2402, 0.4189], ["O", 0.4519, 0.3984, 0.7797], ["Be", 0.3589, 0.6004, 0.4329], ["Be", 0.1398, 0.8394, 0.7763], ["Be", 0.5322, 0.937, 0.3238], ["Be", 0.5145, 0.6675, 0.3547], ["O", 0.888, 0.7139, 0.2623], ["Be", 0.4125, 0.329, 0.8407], ["Be", 0.5603, 0.2072, 0.842], ["O", 0.666, 0.1936, 0.8692], ["Be", 0.8904, 0.09, 0.5481], ["Be", 0.8823, 0.9678, 0.4507], ["O", 0.5925, 0.9416, 0.656], ["Be", 0.0725, 0.1594, 0.8329], ["O", 0.0014, 0.5935, 0.8556], ["O", 0.0933, 0.0568, 0.8089], ["O", 0.8888, 0.0455, 0.613], ["Be", 0.9956, 0.2734, 0.8341], ["Be", 0.7244, 0.8591, 0.3234], ["O", 0.8399, 0.6759, 0.3555], ["Be", 0.0656, 0.8729, 0.5613], ["O", 0.6599, 0.9412, 0.3339], ["Be", 0.329, 0.4164, 0.5557], ["Be", 0.2983, 0.1968, 0.5897], ["O", 0.6556, 0.8185, 0.6003], ["O", 0.4425, 0.3496, 0.4529], ["Be", 0.5561, 0.3606, 0.7812], ["O", 0.5588, 0.3376, 0.8473], ["O", 0.2988, 0.4525, 0.4255], ["Be", 0.2673, 0.4323, 0.8543], ["H", 0.7748, 0.2658, 0.2373], ["H", 0.1122, 0.0503, 0.2557], ["H", 0.9527, 0.7453, 0.235], ["H", 0.623, 0.1237, 0.2905], ["H", 0.2053, 0.5686, 0.9053], ["H", 0.9962, 0.5121, 0.8642], ["H", 0.3365, 0.3506, 0.9146], ["H", 0.2714, 0.1437, 0.8692]]}, "definitions": "The barrier for holes is the channel's valence edge less the insulator's, and that for electrons is the insulator's conduction edge less the channel's. By our own rule, the glass's valence edge passes over one filled level for every 20 anions, which in oxides usually puts it 0.2 to 0.7 eV under the highest, and with nitrogen can put it further. Its conduction edge passes over up to as many empty levels that are spread over fewer than ten atoms.", "run_times": ["r²SCAN and HSE06 on the channel in our DFT code, 2 runs (3 to 12 atoms): 17 to 235 s each on 16 vCPUs (AMD EPYC, Intel Xeon).", "melt, quench and vibrations of the glass with PET-MAD, 6 runs (152 atoms): 3,662 to 5,825 s each on 4 vCPUs (AMD EPYC).", "r²SCAN relaxation of the glass in our DFT code, 6 runs (152 atoms): 61 to 230 s each on 16 vCPUs (AMD EPYC, Intel Xeon).", "levels of the glass in our DFT code, once with HSE06 and twice with dielectric-dependent PBE0, 6 runs (152 atoms): 126 to 235 s each on 16 vCPUs (AMD EPYC, Intel Xeon).", "melt and quench of the film with PET-MAD, 16 runs (220 atoms): 1,526 to 5,645 s each on 4 vCPUs (AMD EPYC, Intel Xeon).", "relaxation of the sheet on the film with PET-MAD and D3, 16 runs (256 atoms): 835 to 1,435 s each on 4 vCPUs (AMD EPYC).", "r²SCAN+rVV10 relaxation of the stack in our DFT code, 16 runs (256 atoms): 81 to 168 s each on 16 vCPUs (AMD EPYC)."]}